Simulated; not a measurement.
{"formula": "LiScCoSb", "space_group": "F-43m", "property": "Mössbauer parameters", "of": {"nucleus": "121Sb"}, "method": {"name": "r²SCAN", "program": "dft", "known_error": "In our tests its isomer shifts missed 16 measured ones by 0.5 mm/s on average, and its quadrupole couplings missed 83 measured ones of various elements, three of them Sb's, by 10% in the median."}, "notes": ["The parameters are for atoms at rest. Velocities are for the γ ray of 37.13 keV.", "The isomer shift is against InSb, from the density at the nucleus by a straight line that is fitted to the measured shifts of 16 sites. In our tests that line put InSb itself at +0.47 mm/s, and not at zero. How well it ranks similar crystals hasn't been tested.", "The values leave out spin–orbit coupling.", "The remaining notes are on the crystal's structure and ground state.", "r²SCAN puts the magnetic metals Cr, Fe and Co too low in energy beside many of their compounds, so one that has been made can seem unstable, most of all where that element is among its competing phases."], "caution": "The crystal's structure or ground state is in some doubt; see the notes after the results.", "structure": {"cell": {"a": 6.214}, "sites": [["Li", "4a", 0, 0, 0], ["Sc", "4c", 0.25, 0.25, 0.25], ["Co", "4b", 0.5, 0.5, 0.5], ["Sb", "4d", 0.75, 0.75, 0.75]], "relaxed_in": "r²SCAN", "starting_structure": "a calculated one from the Open Quantum Materials Database"}, "values": {"sites": {"Sb": {"isomer_shift_mm_per_s": 3.28, "quadrupole_coupling_mm_per_s": 0}}}, "ground_state": {"method": "r²SCAN", "program": "dft", "energy_above_hull_meV_per_atom": 145, "magnetic_order": "none"}, "notes_on_the_results": {"notes": ["By Löwdin's projections, Sb's valence shell holds 1.48 s and 4.08 p electrons. These counts move charge from anions to cations, so they compare only between sites with like neighbours, and to about 0.03 electron. In a few test crystals an s electron was worth about −19 mm/s of shift, and a p electron +1.", "The remaining notes are on the crystal's structure and ground state.", "Without spin–orbit coupling, a narrow gap in r²SCAN of a compound of Sb, Te, Hg or Tl can be too wide as well as too narrow."]}, "run_times": {"this_property": ["r²SCAN single point with electric field gradients (4 atoms, 9×9×9 k-mesh): 7 s on 4 vCPUs (Intel Xeon).", "r²SCAN single point (4 atoms, 9×9×9 k-mesh): 6 s on 4 vCPUs (Intel Xeon).", "Together these used 52 vCPU-seconds."]}}